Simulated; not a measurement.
{"formula": "Zn3Fe2(SeO3)6", "space_group": "P2_1/c", "property": "band gap and magnetic moments under pressure", "method": {"name": "r²SCAN+U (U = 2.5 eV on Fe), from cells of slightly less and more volume with the shape and atoms relaxed, at 0 K", "program": "dft", "known_error": "In our tests of r²SCAN on nine mostly stiff crystals without moments, the gap's dE/d ln V was on average 1.0 eV from the measured one and its dE/dP 7 meV per GPa, though a soft crystal's error per GPa can be many times that, and those tests say nothing of a magnet's slopes."}, "notes": ["The remaining notes are on the crystal's structure and ground state.", "In our tests on oxides, the gap in r²SCAN with a U missed measured ones by 0.5 eV on average, and was about as often too wide as too narrow.", "r²SCAN+U can choose the wrong magnetic order, or give one to a crystal that really has none."], "caution": "Some of these results are doubtful; see the notes after them.", "values": {"gap_slope_with_pressure_meV_per_GPa": null, "gap_slope_with_log_volume_eV": null, "least_direct_gap_slope_with_log_volume_eV": null, "log_moment_slope_with_log_volume": -0.01, "hydrostatic_bulk_modulus_GPa": 51.9}, "structure": {"cell": {"a": 12.532, "b": 8.355, "c": 7.694, "beta": 96.36}, "sites": [["Zn", "2a", 0, 0, 0], ["Zn", "4e", 0.1216, 0.1011, 0.3826], ["Fe", "4e", 0.3282, 0.504, 0.1387], ["Se", "4e", 0.1048, 0.6805, 0.1827], ["Se", "4e", 0.2784, 0.0985, 0.0569], ["Se", "4e", 0.4543, 0.6986, 0.8631], ["O", "4e", 0.0007, 0.7396, 0.5449], ["O", "4e", 0.0257, 0.5274, 0.2409], ["O", "4e", 0.1634, 0.0422, 0.1414], ["O", "4e", 0.1759, 0.5885, 0.0318], ["O", "4e", 0.2516, 0.0191, 0.8556], ["O", "4e", 0.2509, 0.2006, 0.5138], ["O", "4e", 0.3669, 0.7308, 0.1951], ["O", "4e", 0.3864, 0.5307, 0.9131], ["O", "4e", 0.4507, 0.1135, 0.7532]], "relaxed_in": "r²SCAN+U (U = 2.5 eV on Fe)", "starting_structure": "a measured one from the Crystallography Open Database"}, "ground_state": {"method": "r²SCAN+U", "program": "dft", "energy_above_hull_meV_per_atom": 0, "band_gap_eV": 2.62, "magnetic_order": "antiferromagnetic"}, "notes_on_the_results": {"notes": ["With 2% less and more volume (steps of 0.02 in ln V), and the shape and atoms relaxed, in the same magnetic order, the pressure changes by +1.08 and −0.99 GPa, which is a bulk modulus of 51.9 GPa. Each 1% of volume changes a by 0.15%, b by 0.49% and c by 0.36%, and the angles too.", "The r²SCAN+U gap changes by +9 meV when squeezed and by −25 meV when stretched. Those make no single slope. The squeezed side alone gives a dE/d ln V of −0.47 eV and the stretched side −1.23, and neither counts as a result.", "The least direct gap changes by +15 meV when squeezed and by −29 meV when stretched. Those make no single slope. The squeezed side alone gives a dE/d ln V of −0.73 eV and the stretched side −1.46, and neither counts as a result.", "The integral of the spin density's size, which is 0.34 μB per atom, changes by +0.03% when squeezed and by −0.03% when stretched, so d ln m/d ln V is −0.01."]}, "run_times": {"this_property": ["r²SCAN+U relaxation in a fixed cell, 7 runs (58 atoms, 60 k-points, spin-polarised): from 2.4 min (2 steps) to 5.7 min (6 steps) on 16 vCPUs, summing to 29 min.", "r²SCAN+U single point with band energies, 3 runs (58 atoms, 60 k-points, bands at 27 k-points, spin-polarised): 83 s to 1.8 min each on 16 vCPUs (AMD EPYC), summing to 4.8 min.", "Together these used 9.1 vCPU-hours."]}}